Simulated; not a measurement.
{"formula": "Rh3PtGa4", "space_group": "I4/mmm", "property": "Bader charges", "method": {"name": "r²SCAN, with Bader's analysis of the density", "program": "our DFT code", "known_error": "In our tests on over 100 crystals, our DFT code's and VASP's mean charges of an element differed by 0.01 e in the median, and by about 0.3 e at most, in perchlorates, where our DFT code's match a calculation with all the electrons."}, "notes": ["Sites are numbered by element in the order of the structure's list, and are given only where an element's atoms differ by 0.05 e or more.", "A Bader charge is not an oxidation state: in a salt it's usually smaller, and in an alloy it also counts how the atoms share the space.", "Our own script averages the atoms' charges, and gives any maximum of the density on a bond between two like atoms of a non-metal or metalloid to those atoms.", "Electrons between the atoms, as in an electride, count as an atom's unless the density has a maximum there.", "The values leave out spin–orbit coupling."], "caution": "The crystal's structure or ground state is in some doubt; see the notes after the results.", "structure": {"cell": {"a": 4.345, "c": 11.758}, "sites": [["Rh", "2a", 0, 0, 0], ["Rh", "4e", 0, 0, 0.2489], ["Pt", "2b", 0, 0, 0.5], ["Ga", "8g", 0, 0.5, 0.1269]], "relaxed_in": "r²SCAN", "starting_structure": "a calculated one from the Alexandria database"}, "values": {"mean_charges_e": {"Rh": -0.62, "Pt": -0.98, "Ga": 0.71}, "charges_of_unlike_sites_e": {"Rh1": -0.57, "Rh2": -0.64}, "mean_basin_volumes_Å3": {"Rh": 16.3, "Pt": 18.7, "Ga": 10.9}}, "ground_state": {"method": "r²SCAN", "program": "our DFT code", "energy_above_hull_meV_per_atom": 75, "magnetic_order": "none"}, "notes_on_the_results": {"notes": ["The remaining notes are on the crystal's structure and ground state.", "Started from a learned potential's guess instead, DFT relaxes the crystal into another form, with space group I4/mmm and 13.90 Å³ per atom, which is 28 meV per atom lower, and which the energy above the hull doesn't count."]}, "run_times": {"this_property": ["Our DFT code, r²SCAN single point with Bader charges (8 atoms, 864 k-points): 22 s on 4 vCPUs (Intel Xeon)."]}}